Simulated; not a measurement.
{"formula": "GaP", "space_group": "F-43m", "property": "a dopant's or impurity's charge states, levels and formation energy", "of": {"defect": "I on P's site"}, "series": ["Guests on P's site in GaP (F-43m)", "I on P's site in different crystals"], "results": {"r²SCAN": {"method": {"name": "r²SCAN supercell at one k-point, searched from several starting structures in PBEsol, corrected for its size, and set against HSE06's band edges, with the energies of the states that are stable or nearly so from a larger supercell of 128 atoms", "program": "VASP 6.6.1 for the supercells and the alignment of the band edges, and our DFT code for the host's permittivities, gap in HSE06 and competing phases, with our own scripts for the search, the relaxations and the size correction", "known_error": "As it's run here, against 16 measured levels of s and p elements on a site (12 in Si or Ge), this method was 0.09 eV off on average, or 7% of the gap (34% at worst), where guessing mid-gap is 31% off. That passed our mark. It gave no value for 2 more. The tests of the method as it's run here weren't blind: the calculation, and our rules for which values count, were refined after results on those cases had been seen, though nothing was fitted to them. Formation energies were checked only for 8 interstitial 3d metals in Si, and were 0.43 eV (16%) from measured ones on average, and mostly too low.", "formation_energies": "They are VASP's, all lowered by 0.01 eV, which is our DFT code's difference from it on single points at a charge of +2, each with its own elements. That is because VASP's PAW files here are lighter."}, "values": {"host_band_gap_in_HSE06_eV": 2.26, "stable_charges": [2, 1, 0], "further_charges_may_be_stable": true, "transition_levels": [{"charges": "+2/+1", "above_valence_band_eV": 1.68, "below_conduction_band_eV": 0.58}, {"charges": "+1/0", "above_valence_band_eV": 1.75, "below_conduction_band_eV": 0.51}], "formation_energy_with_fermi_level_at_valence_band_top_eV": {"+2": 0.35, "+1": 2.02, "0": 3.77}, "formation_energy_with_fermi_level_in_mid_gap_eV": 2.61, "growth_for_these_energies": {"favours_the_defect": "most", "chemical_potentials_from_elements_at_0_K_eV": {"I": -1.06, "P": -1.05}, "in_equilibrium_with": ["elemental Ga", "I₂ gas at 1000 K and 1 bar"]}, "unpaired_electrons": {"+2": 0, "+1": 1, "0": 0}, "capture_of_a_carrier": {"charge_before": 1, "captures": "hole", "zero_phonon_line_eV": 1.68, "relaxation_energy_eV": 0.39, "mean_phonon_energy_meV": 21, "huang_rhys_factor": 18.7, "classical_barrier_to_nonradiative_capture_eV": 1.08, "emission_peak_if_radiative_eV": 1.29, "emission_width_at_300_K_eV": 0.34}}, "bader_charges": {"method": "Bader's partition of r²SCAN's density in our DFT code, on VASP's structures and spins, in units of e. They are usually much smaller than formal charges.", "by_the_cell's_charge": {"+2": {"guest": -0.38, "atom_that_it_replaces": -0.92, "nearest_neighbours": [{"element": "Ga", "count": 4, "mean_charge": 0.92, "in_the_perfect_crystal": 0.92}]}, "+1": {"guest": -0.4, "atom_that_it_replaces": -0.92, "nearest_neighbours": [{"element": "Ga", "count": 4, "mean_charge": 0.86, "in_the_perfect_crystal": 0.92}]}, "0": {"guest": -0.39, "atom_that_it_replaces": -0.92, "nearest_neighbours": [{"element": "Ga", "count": 3, "mean_charge": 0.89, "in_the_perfect_crystal": 0.92}]}}}, "second_code": {"method": "Our DFT code repeated the stable states in r²SCAN as single points on VASP's structures and spins, with its own PAW files and its own energies of the elements. It then searched each for a lower electronic state, with the spin free and the atoms held. The structures, the band edges, any change in a larger supercell and any hydrogen-like estimate are taken from the first calculation, so those aren't checked.", "levels_above_valence_band": {"(+2/+1)": {"VASP_eV": 1.68, "dft_eV": 1.68, "difference_as_percent_of_the_gap": 0.3}, "(+1/0)": {"VASP_eV": 1.75, "dft_eV": 1.75, "difference_as_percent_of_the_gap": -0.1}}, "formation_energy_from_the_elements_in_mid_gap": {"VASP_eV": 2.61, "dft_eV": 2.6, "difference_as_percent": -0.3}, "search_by_charge": {"+2": "It found no state more than 0.05 eV lower.", "+1": "It found no state more than 0.05 eV lower.", "0": "It found no state more than 0.05 eV lower."}}, "g0w0": {"method": "Our DFT code ran G₀W₀ from r²SCAN, without spin–orbit coupling, on the host's own cell, with a k-mesh of 4×4×4, and on the defect's closed shells, with the supercell's 54 sites and one k-point. A closed shell's quasiparticle gives the level with the atoms held, and our own code corrects that for the cell's size, taking its charge as a point. VASP's energy of the relaxation that follows is added where an electron leaves, and subtracted where one arrives. A level that takes several electrons at once is the mean of its steps. These levels weren't converged in the cell's size or checked against measurements, and a d or f level can depend strongly on the functional from which G₀W₀ starts.", "host's_gap_eV": 2.4, "levels": {"(+2/+1)": {"r²SCAN's_level_as_percent_of_HSE06's_gap": 74, "G₀W₀'s_level_above_its_valence_band_eV": 1.81, "as_percent_of_its_gap": 76, "steps": [{"from_charge": 2, "to_charge": 1, "G₀W₀'s_level_with_the_atoms_held_eV": 1.92, "r²SCAN's_relaxation_energy_eV": 0.13, "change_in_a_larger_supercell_eV": 0.03}]}, "(+1/0)": {"r²SCAN's_level_as_percent_of_HSE06's_gap": 77, "G₀W₀'s_level_above_its_valence_band_eV": 1.88, "as_percent_of_its_gap": 78, "steps": [{"from_charge": 0, "to_charge": 1, "G₀W₀'s_level_with_the_atoms_held_eV": 1.49, "r²SCAN's_relaxation_energy_eV": 0.34, "change_in_a_larger_supercell_eV": 0.04}]}}}}, "HSE06": {"method": {"name": "HSE06 supercell at one k-point, with the atoms relaxed from where r²SCAN left them after a search in PBEsol, and corrected for its size, with r²SCAN's changes of energy in a larger supercell of 128 atoms", "program": "Our DFT code, after the semilocal runs in VASP 6.6.1, with our own scripts for the search, the relaxations and the size correction", "known_error": "As it's run here, against 18 measured levels of s and p elements on a site (13 in Si or Ge), this method was 0.08 eV off on average, or 9% of the gap (36% at worst), and mostly too high, where guessing mid-gap is 32% off. That passed our mark. The tests of the method as it's run here weren't blind: the calculation, and our rules for which values count, were refined after results on those cases had been seen, though nothing was fitted to them."}, "values": {"host_band_gap_eV": 2.26, "stable_charges": [2, 1, 0], "further_charges_may_be_stable": true, "transition_levels": [{"charges": "+2/+1", "above_valence_band_eV": 1.75, "below_conduction_band_eV": 0.51}, {"charges": "+1/0", "above_valence_band_eV": 1.8, "below_conduction_band_eV": 0.46}], "capture_of_a_carrier": {"charge_before": 1, "captures": "hole", "zero_phonon_line_eV": 1.75, "relaxation_energy_eV": 0.4, "mean_phonon_energy_meV": 21, "huang_rhys_factor": 19.0, "classical_barrier_to_nonradiative_capture_eV": 1.15, "emission_peak_if_radiative_eV": 1.35, "emission_width_at_300_K_eV": 0.35}}}, "DD-RSH-CAM": {"method": {"name": "DD-RSH-CAM supercell at one k-point, with the atoms relaxed from where r²SCAN left them after a search in PBEsol, and corrected for its size, with r²SCAN's changes of energy in a larger supercell of 128 atoms", "program": "Our DFT code, after the semilocal runs in VASP 6.6.1, with our own scripts for the search, the relaxations and the size correction", "known_error": "As it's run here, against 16 measured levels of s and p elements on a site (13 in Si or Ge), this method was 0.10 eV off on average, or 10% of the gap (42% at worst), and mostly too high, where guessing mid-gap is 31% off. That passed our mark. It gave no value for 2 more. The tests of the method as it's run here weren't blind: the calculation, and our rules for which values count, were refined after results on those cases had been seen, though nothing was fitted to them."}, "values": {"host_band_gap_eV": 2.31, "stable_charges": [2, 1, 0], "further_charges_may_be_stable": true, "transition_levels": [{"charges": "+2/+1", "above_valence_band_eV": 1.77, "below_conduction_band_eV": 0.54}, {"charges": "+1/0", "above_valence_band_eV": 1.83, "below_conduction_band_eV": 0.48}], "capture_of_a_carrier": {"charge_before": 1, "captures": "hole", "zero_phonon_line_eV": 1.77, "relaxation_energy_eV": 0.37, "mean_phonon_energy_meV": 21, "huang_rhys_factor": 17.9, "classical_barrier_to_nonradiative_capture_eV": 1.34, "emission_peak_if_radiative_eV": 1.4, "emission_width_at_300_K_eV": 0.33}}}}, "agreement": "The functionals r²SCAN, HSE06 and DD-RSH-CAM agree that this defect can turn positive (a donor level), and that it is stable at a charge of +2, +1 and 0. A level counts here however deep it is, and needn't dope the crystal. Further charges may be stable in each. Of the levels that can be compared, (+2/+1) differs most: r²SCAN, HSE06 and DD-RSH-CAM put it 74%, 77% and 77% of the way up their gaps, and differ by 3% of the gap. These results aren't independent: the hybrids start from r²SCAN's structures and spins, or from each other's, and try no other charge, and r²SCAN takes HSE06's band edges.", "formation_energy_from_the_elements_in_mid_gap": {"about": "The guest comes from its element at 0 K, and any atom that it replaces returns to its own, so no compound limits their chemical potentials. The Fermi level is in the middle of HSE06's gap, and each method has its own lowest charge there. The elements have r²SCAN's structures and magnetic orders in each method, but for weak moments and moves worth under 0.05 eV, and any change that r²SCAN found in a larger supercell is added in each. Unless it's noted otherwise, the r²SCAN and rev-vdW-DF2 values are VASP's, shifted by our DFT code's difference from it on single points in r²SCAN. The HSE06 value comes from the same code and supercells as its levels, with no dispersion forces. The rev-vdW-DF2 value comes from single points in VASP on r²SCAN's structures and spins, at each charge within 0.5 eV of the lowest in r²SCAN. HSE06's and rev-vdW-DF2's formation energies haven't been checked against measurements.", "r²SCAN": {"program": "VASP, shifted towards our DFT code", "charge": 2, "energy_eV": 2.6}, "HSE06": {"program": "our DFT code", "charge": 2, "energy_eV": 2.53, "by_charge_with_fermi_level_at_valence_band_top_eV": {"+2": 0.27, "+1": 2.02, "0": 3.82}}, "rev-vdW-DF2": {"program": "VASP, shifted towards our DFT code", "charge": 2, "energy_eV": 2.56}, "agreement": {"on_the_sign": "they agree", "spread_eV": 0.07, "spread_as_percent_of_the_mean_size": 3}}, "explaining_quantities": {"about": "These are for the first supercell, and the charges that came out stable, except those whose energy is only an estimate. Each functional relaxes from the last one's structure, and stops once it's predicted to gain under 8 meV more (16 in r²SCAN, after its first step), so distances may be a few hundredths of an Å off its own minimum, or still the last one's. One k-point can split bonds that should be equal, by as much as 6% for a soft centre in a narrow gap, and so a splitting of that size doesn't show a real distortion. A guest's move off its site may be false too. Orbitals are Kohn–Sham ones at the supercell's one k-point, which misses the band edges, and count from that functional's own valence-band top with no correction for the cell's charge, so they aren't transition levels. The nearest atoms needn't all be bonded.", "host_band_edges_on_r²SCAN's_structure_with_the_mean_potentials_aligned": {"r²SCAN": {"valence_band_top_eV": 0.0, "conduction_band_bottom_eV": 1.85}, "HSE06": {"valence_band_top_eV": -0.25, "conduction_band_bottom_eV": 2.01}}, "host_static_permittivity_in_r²SCAN_principal_values": [11.4, 11.4, 11.4], "r²SCAN": {"moments_and_shares": "within VASP's atomic spheres", "nearest_atoms_of_the_replaced_atom_Å": {"Ga": [2.36, 2.36, 2.36, 2.36]}, "by_charge": {"+2": {"no_atom_moved_in_this_functional": true, "nearest_atoms_Å": {"Ga": [2.74, 2.74, 2.78, 2.79]}, "guest_off_its_site_Å": 0.04, "largest_move_of_a_host_atom_Å": 0.41, "the_cell's_moment_μB": 0, "highest_filled_orbital": {"eV": -0.25, "percent_on_the_guest": 2}, "lowest_empty_orbital": {"eV": 1.9, "percent_on_the_guest": 6}}, "+1": {"nearest_atoms_Å": {"Ga": [2.75, 2.77, 2.77, 3.07]}, "guest_off_its_site_Å": 0.18, "largest_move_of_a_host_atom_Å": 0.88, "the_cell's_moment_μB": 1, "moment_on_the_guest_μB": 0.01, "highest_filled_orbital": {"eV": 1.42, "percent_on_the_guest": 2}, "lowest_empty_orbital": {"eV": 1.87, "percent_on_the_guest": 4}}, "0": {"nearest_atoms_Å": {"Ga": [2.75, 2.75, 2.76, 3.46]}, "guest_off_its_site_Å": 0.29, "largest_move_of_a_host_atom_Å": 1.39, "the_cell's_moment_μB": 0, "highest_filled_orbital": {"eV": 1.23, "percent_on_the_guest": 1}, "lowest_empty_orbital": {"eV": 2.16, "percent_on_the_guest": 4}}}}, "HSE06": {"moments_and_shares": "Hirshfeld's and Voronoi's, in our DFT code", "nearest_atoms_of_the_replaced_atom_Å": {"Ga": [2.36, 2.36, 2.36, 2.36]}, "by_charge": {"+2": {"nearest_atoms_Å": {"Ga": [2.74, 2.75, 2.78, 2.78]}, "guest_off_its_site_Å": 0.03, "largest_move_of_a_host_atom_Å": 0.41, "the_cell's_moment_μB": 0, "highest_filled_orbital": {"eV": -0.32, "percent_on_the_guest": 1}, "lowest_empty_orbital": {"eV": 2.33, "percent_on_the_guest": 4}}, "+1": {"nearest_atoms_Å": {"Ga": [2.74, 2.76, 2.77, 3.03]}, "guest_off_its_site_Å": 0.22, "largest_move_of_a_host_atom_Å": 0.89, "the_cell's_moment_μB": 1, "moment_on_the_guest_μB": 0.02, "highest_filled_orbital": {"eV": 1.59, "percent_on_the_guest": 2}, "lowest_empty_orbital": {"eV": 2.31, "percent_on_the_guest": 3}}, "0": {"nearest_atoms_Å": {"Ga": [2.74, 2.75, 2.76, 3.39]}, "guest_off_its_site_Å": 0.32, "largest_move_of_a_host_atom_Å": 1.35, "the_cell's_moment_μB": 0, "highest_filled_orbital": {"eV": 1.4, "percent_on_the_guest": 1}, "lowest_empty_orbital": {"eV": 2.6, "percent_on_the_guest": 3}}}}, "DD-RSH-CAM": {"moments_and_shares": "Hirshfeld's and Voronoi's, in our DFT code", "nearest_atoms_of_the_replaced_atom_Å": {"Ga": [2.36, 2.36, 2.36, 2.36]}, "by_charge": {"+2": {"no_atom_moved_in_this_functional": true, "nearest_atoms_Å": {"Ga": [2.74, 2.74, 2.78, 2.79]}, "guest_off_its_site_Å": 0.04, "largest_move_of_a_host_atom_Å": 0.41, "the_cell's_moment_μB": 0, "highest_filled_orbital": {"eV": -0.3, "percent_on_the_guest": 1}, "lowest_empty_orbital": {"eV": 2.41, "percent_on_the_guest": 4}}, "+1": {"nearest_atoms_Å": {"Ga": [2.74, 2.76, 2.77, 3.03]}, "guest_off_its_site_Å": 0.22, "largest_move_of_a_host_atom_Å": 0.89, "the_cell's_moment_μB": 1, "moment_on_the_guest_μB": 0.02, "highest_filled_orbital": {"eV": 1.58, "percent_on_the_guest": 2}, "lowest_empty_orbital": {"eV": 2.38, "percent_on_the_guest": 3}}, "0": {"nearest_atoms_Å": {"Ga": [2.74, 2.75, 2.76, 3.37]}, "guest_off_its_site_Å": 0.34, "largest_move_of_a_host_atom_Å": 1.35, "the_cell's_moment_μB": 0, "highest_filled_orbital": {"eV": 1.4, "percent_on_the_guest": 1}, "lowest_empty_orbital": {"eV": 2.68, "percent_on_the_guest": 3}}}}}, "structure": {"host": {"relaxed_in": "r²SCAN", "relaxed_by": "our DFT code", "cell": {"a": 5.452}, "sites": [["Ga", "4a", 0, 0, 0], ["P", "4c", 0.25, 0.25, 0.25]], "starting_structure": "a measured one from the Crystallography Open Database"}, "defect_in_r²SCAN": {"supercell_vectors_Å": [[-8.178, 0.0, 8.178], [0.0, 8.178, 8.178], [-8.178, 8.178, 0.0]], "the_16_nearest_atoms_from_the_guest_by_charge_Å": {"+2": [["Ga", 1.6, -1.55, 1.6], ["Ga", -1.6, -1.54, -1.6], ["Ga", 1.58, 1.65, -1.59], ["Ga", -1.59, 1.65, 1.58], ["P", -0.03, -2.71, 2.75], ["P", 2.75, -2.71, -0.03], ["P", -2.76, -2.71, 0.02], ["P", 0.02, -2.71, -2.76], ["P", -2.75, 0.02, 2.74], ["P", 2.74, 0.02, -2.75], ["P", 2.76, 0.08, 2.76], ["P", -2.76, 0.09, -2.77], ["P", 2.75, 2.8, 0.04], ["P", 0.04, 2.8, 2.75], ["P", -2.76, 2.8, -0.05], ["P", -0.05, 2.8, -2.76]], "+1": [["Ga", -1.66, -1.45, -1.65], ["Ga", -1.65, 1.67, 1.47], ["Ga", 1.46, 1.68, -1.65], ["Ga", 1.77, -1.77, 1.77], ["P", 2.68, 0.16, 2.68], ["P", 2.69, -2.67, -0.15], ["P", -0.15, -2.67, 2.69], ["P", -0.08, -2.64, -2.84], ["P", -2.85, -2.64, -0.07], ["P", 2.65, 0.09, -2.85], ["P", -2.85, 0.1, 2.66], ["P", 2.65, 2.86, -0.07], ["P", -0.07, 2.86, 2.66], ["P", -2.83, 2.83, -0.13], ["P", -0.14, 2.84, -2.83], ["P", -2.84, 0.13, -2.84]], "0": [["Ga", -1.69, -1.36, -1.7], ["Ga", -1.68, 1.7, 1.37], ["Ga", 1.37, 1.7, -1.69], ["Ga", 1.99, -2.03, 1.97], ["P", 2.58, 0.22, 2.57], ["P", -0.23, -2.61, 2.63], ["P", 2.65, -2.61, -0.24], ["P", -2.9, -2.59, -0.14], ["P", -2.9, 0.16, 2.59], ["P", -0.14, -2.59, -2.91], ["P", -0.13, 2.91, 2.59], ["P", 2.59, 0.16, -2.91], ["P", 2.6, 2.91, -0.14], ["P", -2.87, 2.86, -0.21], ["P", -0.21, 2.87, -2.88], ["P", -2.92, 0.17, -2.92]]}}}, "notes": {"on all the methods": ["Charges from +2 to 0 were calculated, in a supercell of 54 atoms whose images lie 11.6 Å apart. There, at one mean-value k-point, away from Γ, VASP relaxed 33 defect structures with PBEsol, and then, with r²SCAN, the best at each charge that the defect held. A relaxation stops, often at its first step in the second functional, once it is predicted to gain under 4 meV more in the first or 8 meV in the second (16 after its first step), and that gain is counted. One that runs out of steps may have up to 50 meV left. The size correction (after Kumagai and Oba) uses a static permittivity of 11.4. Of the structures in PBEsol, 20 began from random distortions, at charges of +2, +1 and 0. Where PBEsol left other forms near the best there, the lowest few were relaxed in r²SCAN too. Last, two in PBEsol began from the best structure of a nearby charge. That stage found no clearly lower state that is counted.", "No run was made at a negative charge, since the search stops where PBEsol shows no level of the defect's own for more electrons, so such a state isn't ruled out.", "Only the nearest neighbours are listed, so longer bonds may be left out.", "Every value leaves out spin–orbit coupling, which in r²SCAN narrows the host's gap by 0.03 eV (1%).", "The host was relaxed with its symmetry kept. On a coarser k-mesh that both codes took, VASP's gap with the supercell's PAW files differs from our DFT code's in HSE06 by +0.000 eV (+0.0%), and in DD-RSH-CAM by +0.011 eV (+0.5%).", "DD-RSH-CAM's share of exact exchange comes from the electronic permittivity in r²SCAN, and wasn't made self-consistent. Fitted to the screening in the random-phase approximation on r²SCAN's bands, its inverse range is 1.25 Å⁻¹.", "The search can still miss a lower structure. In 91 settled defects of a random sample, twelve further random starting structures at each charge that they held lowered the least energy at some Fermi level by over 0.1 eV in 11, in r²SCAN's first supercell. The median of those falls was 0.4 eV (17% of the gap), and the largest 1.9 eV. Counting unstable charges too, 27 of 424 states fell by over 0.1 eV. This record's values include no such further random structures.", "To scale any error here, 0.1 eV is 4.4% of this crystal's gap in HSE06. The tests and other runs of ours that the methods' notes cite mostly used earlier builds of the programs."], "on r²SCAN": ["Aligned by the mean electrostatic potential, HSE06's valence-band top lies 0.25 eV below r²SCAN's, and its conduction-band bottom 0.16 eV above r²SCAN's, whose gap is 1.85 eV with the supercell's settings. Unless it is said below, a deep level stays put while those edges move, so its depth changes by that edge's shift.", "With r²SCAN, VASP also relaxed the states that are stable or nearly so in a larger supercell, of 128 atoms whose images lie 15.4 Å apart, and corrected them likewise. That changed their energies by −0.04 eV at +2, −0.01 eV at +1 and +0.03 eV at 0. The results include those changes, while the structures and the relaxation that follows a capture are the first cell's. Any other charge takes the change of the nearest one that was repeated. Counting from the valence-band top, the first cell alone gave (+2/+1) at 1.64 eV; (+1/0) at 1.71 eV.", "At a charge of +2, it has 4 Ga at 2.74 to 2.79 Å, where P had 4 Ga at 2.36 Å. At a charge of +1, with one unpaired electron and 36% of the atoms' spin on one Ga, it has 4 Ga at 2.75 to 3.07 Å, where P had 4 Ga at 2.36 Å, and one Ga atom has moved 0.9 Å away from the defect's site. At a charge of 0, it has 3 Ga at 2.76 Å, where P had 4 Ga at 2.36 Å (of which 1 Ga is now 3.46 Å away), and lies 0.3 Å off the site, and one Ga atom has moved 1.4 Å away from the defect's site.", "At a charge of +1 the defect can capture a hole from the valence-band top, which frees 1.68 eV. The atoms then move, by 4.3 amu^½ Å in mass-weighted distance, and give 0.39 eV to phonons, so the emission peaks at 1.29 eV. By the forces that set off that motion, the phonons' mean energy is 21 meV, and so the Huang–Rhys factor is 19. That makes the band 0.21 eV wide at half its height in the cold, and 0.34 eV at 300 K. The two states' parabolas cross 1.1 eV up, which is the classical barrier to capture without light. Any error in HSE06's gap passes into these energies. Stiff modes rule the phonons' mean energy, so the Huang–Rhys factor is a lower bound. In our tests of an earlier version of this method in GaN, emission peaks were 0.15 to 0.9 eV too low, or 4 to 26% of its gap.", "I₂ is taken as no richer than at 1000 K and 1 bar, and all else is at 0 K.", "The supercell's shape and volume were held, and the strain around this I reaches its images, so the formation energies may be too high or too low.", "The charge +1 is stable by only 0.04 eV, which is within this method's error, so it may not be stable at all.", "The chemical potentials rest on energies at 0 K in r²SCAN, by our DFT code, of the elements, the host and any competing phases, each relaxed within its symmetry and searched for lower magnetic states in small cells. Those phases were picked from lists of known and predicted crystals by earlier calculations and learned potentials' estimates, so one may have been missed. Unmeasured cells that seem to be only the host with a little of the guest weren't counted."], "on HSE06": ["Our DFT code then relaxed the perfect cell and three of the defect's structures in HSE06, on the same lattice. The perfect cell's atoms hardly moved. The valence-band top is the perfect cell's highest level, moved by HSE06's step from its k-point to the true top, and the gap of 2.3 eV is HSE06's by our DFT code.", "At each structure's end our DFT code searched for a lower electronic state, with the net spin free. The atoms were held in that search, so it can miss a state that is lower only once they have moved. For the states that count it found none more than 0.03 eV lower.", "With r²SCAN, VASP also relaxed the states that are stable or nearly so in a larger supercell, of 128 atoms whose images lie 15.4 Å apart, and corrected them likewise. That changed their energies by −0.04 eV at +2, −0.01 eV at +1 and +0.03 eV at 0. HSE06 wasn't run in that cell, and its energies at those charges are given the same changes. Any other charge takes the change of the nearest one that was repeated.", "As the Fermi level rises through the gap, the defect's charge goes from +2 to +1, then 0. (+2/+1) lies 1.75 eV above the valence-band top and 0.51 eV below the conduction-band bottom. (+1/0) lies 1.80 eV above the valence-band top and 0.46 eV below the conduction-band bottom. No negative state was found to be stable in the gap.", "Counting from the valence-band top, the study from r²SCAN's energies, in the same gap, has (+2/+1) at 1.68 eV; (+1/0) at 1.75 eV.", "At a charge of +2, it has 4 Ga at 2.74 to 2.78 Å, where P had 4 Ga at 2.36 Å. At a charge of +1, with one unpaired electron, it has 4 Ga at 2.74 to 3.03 Å, where P had 4 Ga at 2.36 Å, and one Ga atom has moved 0.9 Å away from the defect's site. At a charge of 0, it has 3 Ga at 2.75 Å, where P had 4 Ga at 2.36 Å (of which 1 Ga is now 3.39 Å away), and lies 0.3 Å off the site, and one Ga atom has moved 1.4 Å away from the defect's site.", "The defect's own relaxation in HSE06 gained 0.00 eV at +2, 0.01 eV at +1 and 0.01 eV at 0.", "At a charge of +1 the defect can capture a hole from the valence-band top, which frees 1.75 eV. The atoms then move, by 4.7 amu^½ Å in mass-weighted distance, and give 0.40 eV to phonons, so the emission peaks at 1.35 eV. By the forces that set off that motion, the phonons' mean energy is 21 meV, and so the Huang–Rhys factor is 19. That makes the band 0.22 eV wide at half its height in the cold, and 0.35 eV at 300 K. The two states' parabolas cross 1.1 eV up, which is the classical barrier to capture without light. Any error in HSE06's gap passes into these energies. Stiff modes rule the phonons' mean energy, so the Huang–Rhys factor is a lower bound. This hybrid's light, as it's calculated here, wasn't checked against measurement.", "The charge +1 is stable by only 0.03 eV, which is within this method's error, so it may not be stable at all."], "on DD-RSH-CAM": ["Our DFT code then relaxed the perfect cell and three of the defect's structures in DD-RSH-CAM, on the same lattice. The perfect cell's atoms hardly moved. The valence-band top is the perfect cell's highest level, moved by DD-RSH-CAM's step from its k-point to the true top, and the gap of 2.3 eV is DD-RSH-CAM's by our DFT code. DD-RSH-CAM's share of exact exchange falls from 100% at short range to 11% at long range, which is the inverse of the crystal's electronic permittivity, and is half way between at 0.4 Å.", "At each structure's end our DFT code searched for a lower electronic state, with the net spin free. The atoms were held in that search, so it can miss a state that is lower only once they have moved. For the states that count it found none more than 0.03 eV lower.", "With r²SCAN, VASP also relaxed the states that are stable or nearly so in a larger supercell, of 128 atoms whose images lie 15.4 Å apart, and corrected them likewise. That changed their energies by −0.04 eV at +2, −0.01 eV at +1 and +0.03 eV at 0. DD-RSH-CAM wasn't run in that cell, and its energies at those charges are given the same changes. Any other charge takes the change of the nearest one that was repeated.", "As the Fermi level rises through the gap, the defect's charge goes from +2 to +1, then 0. (+2/+1) lies 1.77 eV above the valence-band top and 0.54 eV below the conduction-band bottom. (+1/0) lies 1.83 eV above the valence-band top and 0.48 eV below the conduction-band bottom. No negative state was found to be stable in the gap.", "Counting from the valence-band top, the study from r²SCAN's energies, in HSE06's gap of 2.3 eV, has (+2/+1) at 1.68 eV; (+1/0) at 1.75 eV. That puts (+2/+1) 0.58 eV and (+1/0) 0.51 eV below HSE06's conduction-band bottom.", "At a charge of +2, it has 4 Ga at 2.74 to 2.79 Å, where P had 4 Ga at 2.36 Å. At a charge of +1, with one unpaired electron, it has 4 Ga at 2.74 to 3.03 Å, where P had 4 Ga at 2.36 Å, and one Ga atom has moved 0.9 Å away from the defect's site. At a charge of 0, it has 3 Ga at 2.75 Å, where P had 4 Ga at 2.36 Å (of which 1 Ga is now 3.37 Å away), and lies 0.3 Å off the site, and one Ga atom has moved 1.3 Å away from the defect's site.", "The defect's own relaxation in DD-RSH-CAM gained 0.00 eV at +2, 0.01 eV at +1 and 0.02 eV at 0.", "At a charge of +1 the defect can capture a hole from the valence-band top, which frees 1.77 eV. The atoms then move, by 4.6 amu^½ Å in mass-weighted distance, and give 0.37 eV to phonons, so the emission peaks at 1.40 eV. By the forces that set off that motion, the phonons' mean energy is 21 meV, and so the Huang–Rhys factor is 18. That makes the band 0.20 eV wide at half its height in the cold, and 0.33 eV at 300 K. The two states' parabolas cross 1.3 eV up, which is the classical barrier to capture without light. Any error in DD-RSH-CAM's gap passes into these energies. Stiff modes rule the phonons' mean energy, so the Huang–Rhys factor is a lower bound. This hybrid's light, as it's calculated here, wasn't checked against measurement.", "The charge +1 is stable by only 0.03 eV, which is within this method's error, so it may not be stable at all."]}, "run_times": ["HSE06 single point, with a search for lower states, in our DFT code, 2 runs (54 atoms): 87 to 88 s each on 8 vCPUs (AMD EPYC).", "HSE06 relaxation, with a search for lower states, in our DFT code, 4 runs (54 atoms): 44 to 437 s each on 8 vCPUs (AMD EPYC, Intel Xeon).", "HSE06 band edges of the host in our DFT code (2 atoms): 6 s on 16 vCPUs (AMD EPYC).", "DD-RSH-CAM single point, with a search for lower states, in our DFT code, 2 runs (54 atoms): 93 to 125 s each on 8 vCPUs (AMD EPYC, Intel Xeon).", "DD-RSH-CAM relaxation, with a search for lower states, in our DFT code, 4 runs (54 atoms): 57 to 842 s each on 8 vCPUs (AMD EPYC, Intel Xeon).", "DD-RSH-CAM band edges of the host in our DFT code (2 atoms): 6 s on 16 vCPUs (AMD EPYC).", "HSE06 single point of a reference in our DFT code, 2 runs (4 atoms): 9 to 17 s each on 8 vCPUs (AMD EPYC).", "r²SCAN single point, with a search for lower states, in our DFT code, 4 runs (54 atoms): 23 to 142 s each on 8 vCPUs (AMD EPYC, Intel Xeon).", "r²SCAN single point of a reference in our DFT code, 2 runs (4 atoms): 3 s each on 8 vCPUs (AMD EPYC).", "G₀W₀ of the host in our DFT code (2 atoms): 15 s on 16 vCPUs (AMD EPYC).", "G₀W₀ of a doped supercell in our DFT code, 2 runs (54 atoms): 49 to 91 s each on 16 vCPUs (AMD EPYC, Intel Xeon)."]}